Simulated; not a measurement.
{"formula": "Y2BiF11", "space_group": "Ibam", "property": "barrier to an ion's migration", "of": {"ion": "F", "charge": -1, "mechanism": "interstitial", "path": "the easiest"}, "method": {"name": "a search for hops in the learned potential PET-MAD, which gave no path to be calculated in r²SCAN", "program": "UPET 0.3.1 and ASE 3.30", "known_error": "For insulators' own interstitials we have compared only four barriers with measurements, and plain r²SCAN was 0.2 to 0.4 eV too low for F in three fluorites, and 0.06 for Ag in AgBr."}, "notes": ["Within one search, any second potential only recalculates the energies, with no atom moved, and its figures aren't given here.", "The values leave out spin–orbit coupling.", "The remaining notes are on the crystal's structure and ground state.", "The gap of a halide in r²SCAN is typically 25 to 35% too narrow, by our tests."], "values": {"barrier_eV": null}, "structure": {"cell": {"a": 7.938, "b": 10.213, "c": 10.694}, "sites": [["Y", "8j", 0.1362, 0.3182, 0], ["Bi", "4a", 0, 0, 0.25], ["F", "4d", 0.5, 0, 0], ["F", "8j", 0.1291, 0.7209, 0], ["F", "16k", 0.0919, 0.1637, 0.1504], ["F", "16k", 0.2049, 0.064, 0.3585]], "relaxed_in": "r²SCAN", "starting_structure": "a calculated one from the Alexandria database"}, "ground_state": {"method": "r²SCAN", "program": "dft", "energy_above_hull_meV_per_atom": 73, "magnetic_order": "none"}, "notes_on_the_results": {"notes": ["No barrier is given, since in the learned potential PET-MAD the atoms round the interstitial rearrange too far for it to be followed from site to site, which can be a sign that the crystal itself is unstable. That rests on structures that the potential relaxed and DFT didn't."]}, "run_times": {"this_property": ["The learned potential PET-MAD, relaxations and nudged elastic bands for an interstitial's hops, unfinished (85 atoms): 2.3 h on 16 vCPUs (AMD EPYC)."]}}